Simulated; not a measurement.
{"formula": "Ba3SnO", "space_group": "Imma", "property": "surface energy and work function", "of": {"face": "(1 2 1)", "termination": "2 Ba, with Ba2Sn2O2 at 1.84 Å beneath it as cut"}, "method": {"name": "r²SCAN+rVV10 on a slab", "program": "dft", "known_error": "In our r²SCAN tests, work functions were 0.2 eV too low on average and up to 0.7 (37 faces of 16 crystals), and five elements' mean surface energies within 21% of measurement; compounds' are untested."}, "notes": ["The surface stress is rough: in our test on one face of a metal, it went from 0.8 to 1.9 N/m with the mesh and the thickness.", "The cut parts a slightly buckled plane of atoms, and a face that ends in the whole plane can have very different values.", "The cut breaks 14.4 Ba–Sn (3.76 to 4.01 Å) and 4.8 Ba–O (2.72 Å) bonds per nm², for the two new faces together.", "The slab is bare and stoichiometric. A learned potential (PET-OMat) chose its cut and starting positions, from which r²SCAN+rVV10 relaxed it. A reconstruction may have been missed, and no other thickness was tried.", "The values leave out spin–orbit coupling."], "caution": "Some of these results are doubtful; see the notes after them.", "values": {"surface_energy_J_per_m2": 0.64, "work_function_eV": null, "tensile_surface_stress_averaged_over_directions_N_per_m": 0.4, "outer_atoms_move_out_from_slab_middle_A": {"Ba": -0.38}}, "structure": {"cell": {"a": 7.686, "b": 10.868, "c": 7.695}, "sites": [["Ba", "4e", 0, 0.25, 0.0211], ["Ba", "8g", 0.25, 0.5106, 0.25], ["Sn", "4e", 0, 0.25, 0.5002], ["O", "4a", 0, 0, 0]], "relaxed_in": "r²SCAN+rVV10", "starting_structure": "a guess, made by putting other elements into another crystal's structure, and relaxing or resizing it with learned potentials", "slab": {"atoms": 30, "thickness_A": 11.5, "surface_cell": {"a": 7.69, "b": 10.88, "gamma": 90.0}}}, "ground_state": {"method": "r²SCAN+rVV10", "program": "dft", "energy_above_hull_meV_per_atom": 0, "magnetic_order": "none"}, "notes_on_the_results": {"notes": ["The crystal has next to no gap, but the slab has one of 0.24 eV, and its Fermi level is taken at the middle of that. So its levels are unreliable, and aren't given as values.", "The remaining notes are on the crystal's structure and ground state.", "The crystal's relaxation began in space group Pnma with 20 atoms in the primitive cell, and ended within 0.03 Å of the higher symmetry of space group Imma.", "The ground state's bands, in r²SCAN+rVV10, touch or overlap only slightly, and that functional can close a real gap."]}, "run_times": {"this_property": ["The learned potential PET-OMat, first guess at the structure, which DFT may not use (10 atoms): 8 s on 4 vCPUs (AMD EPYC).", "The learned potential PET-OMat, screening and relaxations of candidate slabs, 3 runs (at most 112 atoms): from 42 s (1 face) to 5.3 min (12 faces) on 16 vCPUs, summing to 7.3 min.", "r²SCAN+rVV10 relaxation in a fixed cell, 6 runs (cell with vacuum): from 38 s (20 atoms, 25 k-points, 5 steps) to 4.3 min (60 atoms, 15 k-points, 7 steps) on 16 vCPUs (AMD EPYC), summing to 11 min.", "r²SCAN+rVV10 single point, 11 runs: from 26 s (10 atoms, 704 k-points) to 2.9 min (60 atoms, 32 k-points, cell with vacuum) on 16 vCPUs, summing to 15 min.", "r²SCAN+rVV10 single point with band energies (30 atoms, 40 k-points, bands at 17 k-points, cell with vacuum): 80 s on 16 vCPUs (AMD EPYC).", "Together these used 9.3 vCPU-hours.", "These runs were for 6 cuts of its faces together."]}}